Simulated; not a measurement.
{"formula": "BaCr(PO4)2", "space_group": "P-3", "property": "electronic permittivity and Born charges", "method": {"name": "HSE06 perturbation theory, with the ions held, on the structure from r²SCAN+U (U = 1 eV on Cr), in its magnetic order", "program": "dft", "known_error": "In our tests of HSE06 on 15 magnetic insulators, beside four in which it gave no value or didn't finish, the electronic permittivity was typically 6% from the measured one, and no crystal's mean error was much over 10%, except in two compounds of Eu, whose values were 20 and 51% too high."}, "notes": ["The indices and the reflectance, at normal incidence, hold well below the gap and above the vibrations, and the polarisability is by Clausius and Mossotti's relation. A single permittivity is a mean over directions, and the single index and the reflectance follow from the mean electronic permittivity. The principal indices are listed lowest first, and the birefringence is their spread.", "Tensors have x along a and y in the plane of a and b, and a Born tensor is that of the atom at its site's listed position, with a row for each direction of the field. An element's sites are numbered in the structure's order.", "The structure's stability wasn't tested in HSE06.", "The remaining notes are on the crystal's structure and ground state.", "r²SCAN+U can choose the wrong magnetic order, or give one to a crystal that really has none."], "caution": "Some of these results are doubtful; see the notes after them.", "values": {"electronic_permittivity": 3.68, "refractive_index": 1.92, "principal_refractive_indices": [1.86, 1.945, 1.945], "birefringence": 0.085, "reflectance_below_the_gap": 0.099, "electronic_polarisability_Å3_per_formula_unit": 17.3, "electronic_permittivity_tensor": [[3.78, 0, 0], [0, 3.78, 0], [0, 0, 3.46]], "born_charges_e": [{"site": "Ba", "mean": 2.81, "tensor": [[2.58, 0.02, 0], [-0.02, 2.58, 0], [0, 0, 3.29]]}, {"site": "Cr", "mean": 5.21, "tensor": [[5.64, 0.81, 0], [-0.81, 5.64, 0], [0, 0, 4.35]]}, {"site": "P", "mean": 4.38, "tensor": [[4.76, -1.25, 0], [1.25, 4.76, 0], [0, 0, 3.63]]}, {"site": "O1", "mean": -1.97, "tensor": [[-1.7, 0.17, 0], [-0.17, -1.7, 0], [0, 0, -2.5]]}, {"site": "O2", "mean": -2.14, "tensor": [[-1.14, 0.15, -0.1], [-0.29, -3.64, 1.23], [0.02, 0.83, -1.65]]}]}, "structure": {"cell": {"a": 4.84, "c": 7.595}, "sites": [["Ba", "1a", 0, 0, 0], ["Cr", "1b", 0, 0, 0.5], ["P", "2d", "1/3", "2/3", 0.2868], ["O", "2d", "1/3", "2/3", 0.087], ["O", "6g", 0.0607, 0.3406, 0.3506]], "relaxed_in": "r²SCAN+U (U = 1 eV on Cr)", "starting_structure": "a calculated one from the Alexandria database"}, "ground_state": {"method": "r²SCAN+U", "program": "dft", "energy_above_hull_meV_per_atom": 16, "magnetic_order": "ferromagnetic", "kind_of_order_is_decided_in_this_method": false}, "notes_on_the_results": {"notes": ["Where the gap without exact exchange is narrow or closed, as it is here, HSE06's electronic permittivity can be far off.", "The remaining notes are on the crystal's structure and ground state.", "Another structure of this formula, one from OQMD in space group C2/m, lies 9 meV per atom below the crystal.", "The magnetic order is undecided, since the lowest states are too close to rank with confidence.", "In our tests on oxides of tetravalent or pentavalent Cr, so narrow a gap in r²SCAN with a U was typically a quarter of HSE06's. So it may be several times too narrow, though the only one that we could set against measurement was too wide."]}, "run_times": {"this_property": ["HSE06 single point (12 atoms, 75 k-points, spin-polarised): 77 s on 16 vCPUs (Intel Xeon).", "HSE06 DFPT permittivity and Born charges with their ground state (12 atoms, 75 k-points, further k-points of its own for the field's response, spin-polarised): 3.3 min on 32 vCPUs (Intel Xeon).", "Together these used 2.1 vCPU-hours."]}}